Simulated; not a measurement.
{"formula": "AgGaTe2", "space_group": "R3m", "property": "band gap", "method": {"name": "HSE06, without phonons or spin–orbit coupling, but for the values that name the coupling", "program": "dft", "known_error": "In our tests HSE06 closed several narrow gaps, of up to 0.3 eV, and an optical one of 0.75 eV. A zero can also be false where the real crystal has a lower symmetry."}, "notes": ["The calculation keeps the crystal's symmetry, so it could miss a gap that needs orbitals or charges to order, or atoms to pair.", "The remaining notes are on the crystal's structure and ground state.", "r²SCAN+rVV10 puts Cu's and Ag's filled d levels too high, so such a compound's gap is typically 0.6 to 1.1 eV too narrow, and can close."], "values": {"band_gap_eV": 0.0, "band_gap_with_spin_orbit_eV": 0.0}, "measured": ["Measured on AgGaTe2 (chalcopyrite, I-42d): band gap 1.32 eV (300 K).", "Measured on AgGaTe2 (chalcopyrite, I-42d): band gap 1.32 eV (298 K, direct).", "Measured on AgGaTe2 (I-42d): band gap 1.36 eV."], "structure": {"cell": {"a": 4.451, "c": 21.499}, "sites": [["Ag", "3a", 0, 0, 0], ["Ga", "3a", 0, 0, 0.4881], ["Te", "3a", 0, 0, 0.3703], ["Te", "3a", 0, 0, 0.8701]], "relaxed_in": "r²SCAN+rVV10", "starting_structure": "a calculated one from the Alexandria database"}, "ground_state": {"method": "r²SCAN+rVV10", "program": "dft", "energy_above_hull_meV_per_atom": 106, "band_gap_eV": 0.0, "band_gap_with_spin_orbit_eV": 0.0, "magnetic_order": "none"}, "notes_on_the_results": {"notes": ["The valence and conduction bands overlap, by at least 0.25 eV.", "When HSE06 is made self-consistent with spin–orbit coupling, any gap is still under 0.05 eV.", "The remaining notes are on the crystal's structure and ground state.", "The crystal lies 106 meV per atom above another structure of this formula, a measured one (COD 1509354) in space group I-42d.", "Spin–orbit coupling takes the ground state's density of states at the Fermi level from 0.18 to 0.14 per eV per atom."]}, "run_times": {"this_property": ["HSE06 single point with band energies (4 atoms, 108 k-points, bands at 8 k-points): 22 s on 16 vCPUs (AMD EPYC).", "HSE06 single point (4 atoms, 108 k-points): 12 s on 16 vCPUs (AMD EPYC).", "HSE06+SOC single point with band energies, 2 runs (4 atoms, 108 k-points): 68 s (bands at 1 k-point) and 2.5 min (bands at 3 k-points) on 16 vCPUs (AMD EPYC).", "Together these used 67 vCPU-minutes."]}}